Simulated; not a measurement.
{"formula": "K3H2I3", "space_group": "C2/m", "property": "band gap", "method": {"name": "HSE06, without phonons or spin–orbit coupling, but for the values that name the coupling", "program": "dft"}, "notes": ["The change that spin–orbit coupling makes to the gap is from HSE06 made self-consistent with it.", "Coordinates of k are in the reciprocal axes of the conventional cell."], "structure": {"cell": {"a": 6.993, "b": 6.95, "c": 12.309, "beta": 100.87}, "sites": [["K", "2a", 0, 0, 0], ["K", "4i", 0.4021, 0, 0.713], ["H", "4i", 0.4491, 0, 0.4834], ["I", "2b", 0, 0.5, 0], ["I", "4i", 0.0952, 0, 0.2921]], "relaxed_in": "r²SCAN+rVV10", "starting_structure": "a calculated one from the Alexandria database"}, "values": {"band_gap_eV": 5.3, "gap_type": "indirect, but nearly direct", "valence_top_at": "zone-boundary point k = (0, 0, 0.5)", "conduction_bottom_at": "Γ", "least_direct_gap_eV": 5.33, "least_direct_gap_at": "Γ", "band_gap_with_spin_orbit_eV": 4.98, "least_direct_gap_with_spin_orbit_eV": 5.0}, "ground_state": {"method": "r²SCAN+rVV10", "program": "dft", "energy_above_hull_meV_per_atom": 38, "band_gap_eV": 4.83, "band_gap_with_spin_orbit_eV": 4.54, "magnetic_order": "none"}, "notes_on_the_results": {"notes": ["At their nearest, the two edges' k-points lie 0.26 Å⁻¹ apart.", "The remaining notes are on the crystal's structure and ground state.", "The crystal's relaxation began in space group P-1 with 8 atoms in the primitive cell, and ended within 0.03 Å of the higher symmetry of space group C2/m."], "on_the_method": {"known_error": "In our tests on ten ionic halides to which it gave 4 to 6 eV, HSE06 was 1.1 to 2.6 eV narrower than the measured band gap."}}, "run_times": {"this_property": ["HSE06 single point with band energies, 2 runs (8 atoms): 6 s (24 k-points, bands at 4 k-points) and 11 s (16 k-points, bands at 1 k-point) on 16 vCPUs.", "HSE06+SOC single point with band energies (8 atoms, 16 k-points, bands at 1 k-point): 60 s on 16 vCPUs (Intel Xeon).", "Together these used 21 vCPU-minutes."]}}